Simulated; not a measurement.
{"formula": "SrCoO3", "space_group": "Cmc2_1", "property": "magnetic moments under pressure", "method": {"name": "r²SCAN+U (U = 2.3 eV on Co), from cells of slightly less and more volume with the shape and atoms relaxed, at 0 K", "program": "dft", "known_error": "In our tests of r²SCAN on three strongly magnetic metals, the net moment's fall with pressure was within 12% of the measured one in two of them, but three times too small in YFe₂, and in 29 crystals whose d ln m/d ln V was 1 or more, another meta-GGA found no magnetic order in half, and typically differed by a factor of two in the rest."}, "notes": ["The remaining notes are on the crystal's structure and ground state.", "A real form can lie above another if it is made at high pressure or temperature. DFT can also misrank two forms, as r²SCAN puts rutile above anatase, and hcp Co above bcc.", "r²SCAN+U can choose the wrong magnetic order, or give one to a crystal that really has none.", "With a U, an order of the d orbitals can distort a crystal far more than it really does."], "caution": "The crystal's structure or ground state is in some doubt; see the notes after the results.", "values": {"log_moment_slope_with_log_volume": 0.35, "hydrostatic_bulk_modulus_GPa": 127}, "structure": {"cell": {"a": 7.646, "b": 10.923, "c": 5.463}, "sites": [["Sr", "8b", 0.2455, 0.1255, 0], ["Co", "4a", 0, 0.1246, 0.4972], ["Co", "4a", 0, 0.3752, 0.001], ["O", "4a", 0, 0.0038, 0.7591], ["O", "4a", 0, 0.2518, 0.2488], ["O", "4a", 0, 0.2621, 0.7645], ["O", "4a", 0, 0.496, 0.2242], ["O", "8b", 0.2333, 0.1268, 0.5047]], "relaxed_in": "r²SCAN+U (U = 2.3 eV on Co)", "starting_structure": "a calculated one from the Materials Project"}, "ground_state": {"method": "r²SCAN+U", "program": "dft", "energy_above_hull_meV_per_atom": 56, "magnetic_order": "ferromagnetic"}, "notes_on_the_results": {"notes": ["With 2% less and more volume (steps of 0.02 in ln V), and the shape and atoms relaxed, in the same magnetic order, the pressure changes by +2.69 and −2.39 GPa, which is a bulk modulus of 127 GPa. Each 1% of volume changes a by 0.33%, b by 0.34% and c by 0.33%.", "The integral of the spin density's size, which is 0.66 μB per atom, changes by −0.73% when squeezed and by +0.68% when stretched, so d ln m/d ln V is 0.35. The net moment doesn't change.", "The remaining notes are on the crystal's structure and ground state.", "The crystal's relaxation began in space group Amm2 with 20 atoms in the primitive cell, and didn't keep that symmetry.", "Another structure of this formula, one built by analogy with a form of BaSr₃Co₄O₁₂, in space group Pnma, lies 53 meV per atom below the crystal.", "The crystal comes out as a metal with its U, which suits insulators: a U favours moments, and an order of charges or orbitals that would open a gap can be missed."]}, "run_times": {"this_property": ["r²SCAN+U relaxation in a fixed cell, 6 runs (20 atoms, 420 k-points, spin-polarised): from 66 s (6 steps) to 5.3 min (8 steps) on 16 vCPUs, summing to 17 min."]}}